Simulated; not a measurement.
{"formula": "CaCu2Sn2", "space_group": "C2/m", "property": "plasma frequency and Fermi velocity", "method": {"name": "r²SCAN", "program": "The DFT code and BoltzTraP2 26.3.1", "known_error": "In our tests on 28 metals, its plasma frequencies missed the measured ones by 13% in the median and were mostly too high, most of all in the magnets Fe and FeSn, at 1.7 and 2.6 times the measured."}, "notes": ["BoltzTraP2 interpolated the bands from 516 irreducible k-points. The sums over the Fermi surface are at 300 K, without spin–orbit coupling. The plasma frequency is Drude's, unscreened. All electrons are taken to have one mean free path λ, which isn't calculated. Correlations that make electrons heavier are left out."], "caution": "The crystal's structure or ground state is in some doubt; see the notes after the results.", "values": {"plasma_frequency_eV": 5.2, "rms_fermi_velocity_1e5_m_per_s": 8.02, "resistivity_times_mean_free_path_1e-16_ohm_m2": 15.1, "lowest_plasma_frequency_eV": 4.17, "highest_plasma_frequency_eV": 5.85, "resistivity_times_mean_free_path_along_best_axis_1e-16_ohm_m2": 12.7, "resistivity_times_mean_free_path_along_worst_axis_1e-16_ohm_m2": 20.7}, "structure": {"cell": {"a": 10.953, "b": 4.209, "c": 4.816, "beta": 108.06}, "sites": [["Ca", "2a", 0, 0, 0], ["Cu", "4i", 0.2609, 0, 0.8655], ["Sn", "4i", 0.3567, 0, 0.4318]], "relaxed_in": "r²SCAN", "starting_structure": "a calculated one from the Materials Project"}, "ground_state": {"method": "r²SCAN", "program": "dft", "energy_above_hull_meV_per_atom": 0, "magnetic_order": "none"}, "notes_on_the_results": {"notes": ["The plasma frequency is 5.85 eV along a, 5.42 along b and 4.17 normal to the ab plane, with a root mean square of 5.20.", "The resistivity times λ is 12.7 × 10⁻¹⁶ Ω m² along a, 14.1 along b and 20.7 normal to the ab plane, with a harmonic mean of 15.1.", "The remaining notes are on the crystal's structure and ground state.", "Learned potentials relaxed some other structures of this formula and put them higher, and DFT didn't calculate them, so one may still be lower."]}, "run_times": {"this_property": ["r²SCAN single point with band energies (5 atoms, 420 k-points, bands at 216 k-points): 17 s on 4 vCPUs (AMD EPYC).", "r²SCAN single point with band energies, 2 runs (5 atoms, 420 k-points): 5 s (bands at 320 k-points) and 7 s (bands at 516 k-points) on 16 vCPUs (AMD EPYC).", "BoltzTraP2, band interpolation and Boltzmann transport, 2 runs (5 atoms): 10 s (3 bands, 216 irreducible k-points) and 11 s (4 bands, 516 irreducible k-points) on 4 vCPUs (AMD EPYC).", "Together these used 5.7 vCPU-minutes."]}}